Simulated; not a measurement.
{"formula": "Sr6MgW4O18", "space_group": "P1", "property": "orbital make-up of the electronic states", "method": {"name": "r²SCAN+U (U = 3 eV on W), with Löwdin's projections of the states", "program": "our DFT code", "known_error": "In our tests on eleven compounds of Cr to Ni, VASP's U, which acts on other orbitals than our DFT code's, gave the d states 1 to 9 points more of the valence edge, in one made the lowest empty state another band's, and moved the d states' centre up by up to 0.4 eV and the anion's p down by up to 0.6 in the five where those were compared, while another choice of orbitals often changes a share by 10 to 60% of itself."}, "notes": ["Our DFT code projects the states on free atoms' orbitals, made orthogonal by Löwdin's method, and our own script averages over energy, so counts and shares are approximate.", "A shell's centre is the mean energy of the middle 80% of its filled states, over all its element's atoms, and its marks are the means around their 10% and 90% points. Its count includes its share of the bonds, so a formally empty shell has one too.", "What a shell has below the lowest energy that is counted, as in the 2s bands of N, O and F, is left out, so its count can be short.", "Energies are from the valence-band top, and states are counted down to −12 eV. A shell may have gaps between its marks, so its centre is a mean and needn't be a level. Weight in a distant band can pull a mark far out, and the centre too.", "The U lowers the filled states of the shell that it acts on and raises the empty ones, so these figures depend on its size.", "The shares of the highest filled and the lowest empty state are means over any states that are degenerate with them. Those within 0.3 eV can differ, since a flatter band nearby can outweigh that state.", "The rest of the states lies in shells that aren't named, such as most elements' outer s, or in no orbital, as between the atoms. Most metals' empty p shells aren't projected on, so their neighbours' counts and shares take in part of that weight.", "The empty d shell of Sr is projected on for the shares, and not for the counts.", "The d shell of Sr is wide enough to take in part of the neighbours' states, so its weight in the filled states can be too high.", "These states are calculated without spin–orbit coupling, which would split W 5d.", "The remaining notes are on the crystal's structure and ground state.", "The gap in r²SCAN+U may be too narrow, but a U on Mo or W can also open a gap in a crystal that is really a metal.", "The magnetic orders were compared without spin–orbit coupling, which is strong on W, and can change which is lowest.", "r²SCAN+U can choose the wrong magnetic order, or give one to a crystal that really has none.", "A U can give moments to a compound with one d electron that really has none, as it does the metal SrVO₃, and VO₂, whose ions really pair."], "caution": "The crystal's structure or ground state is in some doubt; see the notes after the results.", "values": {"filled_shells": {"W 5d": {"electrons_per_atom": 3.1, "centre_eV": -5.89, "lower_mark_eV": -6.9, "upper_mark_eV": -2.5}, "O 2p": {"electrons_per_atom": 5.1, "centre_eV": -4.31, "lower_mark_eV": -6.5, "upper_mark_eV": -2.7}}, "shares_within_0.3_eV_of_the_valence_band_top_percent": {"W 5d": 53, "O 2p": 39, "Sr 4d": 3, "the rest": 4}, "shares_within_0.3_eV_of_the_conduction_band_bottom_percent": {"W 5d": 64, "O 2p": 26, "Sr 4d": 5, "the rest": 5}, "shares_of_the_highest_filled_state_percent": {"W 5d": 54, "O 2p": 40, "Sr 4d": 2, "the rest": 4}, "shares_of_the_lowest_empty_state_percent": {"W 5d": 65, "O 2p": 24, "Sr 4d": 6, "the rest": 5}}, "structure": {"cell": {"a": 6.807, "b": 7.147, "c": 8.96, "alpha": 78.31, "beta": 79.19, "gamma": 85.99}, "sites": [["Sr", "1a", 0, 0, 0], ["Sr", "1a", 0.1011, 0.9111, 0.5219], ["Sr", "1a", 0.2583, 0.3801, 0.2564], ["Sr", "1a", 0.4357, 0.2125, 0.7611], ["Sr", "1a", 0.6226, 0.6235, 0.4462], ["Sr", "1a", 0.7555, 0.5055, 0.0221], ["Mg", "1a", 0.6294, 0.7957, 0.768], ["W", "1a", 0.0116, 0.4344, 0.6381], ["W", "1a", 0.217, 0.6228, 0.8411], ["W", "1a", 0.5129, 0.9362, 0.137], ["W", "1a", 0.6882, 0.1003, 0.3608], ["O", "1a", 0.0111, 0.5929, 0.4504], ["O", "1a", 0.0852, 0.6167, 0.0402], ["O", "1a", 0.0804, 0.3456, 0.8521], ["O", "1a", 0.1483, 0.2318, 0.5745], ["O", "1a", 0.2868, 0.5682, 0.6293], ["O", "1a", 0.3065, 0.8808, 0.7786], ["O", "1a", 0.3107, 0.0854, 0.0618], ["O", "1a", 0.4225, 0.966, 0.3634], ["O", "1a", 0.4878, 0.6684, 0.1926], ["O", "1a", 0.4858, 0.5513, 0.8713], ["O", "1a", 0.5467, 0.3001, 0.4277], ["O", "1a", 0.6248, 0.2042, 0.1492], ["O", "1a", 0.6719, 0.9257, 0.9292], ["O", "1a", 0.703, 0.9333, 0.5492], ["O", "1a", 0.7576, 0.366, 0.6741], ["O", "1a", 0.7709, 0.8863, 0.2401], ["O", "1a", 0.932, 0.6733, 0.7524], ["O", "1a", 0.9422, 0.1828, 0.3143]], "relaxed_in": "r²SCAN+U (U = 3 eV on W)", "starting_structure": "a calculated one from the Alexandria database"}, "ground_state": {"method": "r²SCAN+U", "program": "our DFT code", "energy_above_hull_meV_per_atom": 110, "magnetic_order": "ferrimagnetic"}, "notes_on_the_results": {"notes": ["The remaining notes are on the crystal's structure and ground state.", "The lowest calculated mixture of competing phases rests on the fitted energy of W, with which that metal's compounds are usually off by 0.1 eV for each of its atoms, and seldom by over 0.3. Alloys and other metal-rich compounds of W are left out in r²SCAN+U, and one of them might lower the mixture.", "Its opposed W moments are equal, as in an antiferromagnet, and it counts as ferrimagnetic only because no symmetry relates their sites.", "The electrons with a U may settle in several states, and this is the lowest that a search found in this cell."]}, "run_times": {"this_property": ["Our DFT code, r²SCAN+U single point with density of states, 2 runs (29 atoms, 48 k-points, 504-point k-mesh for the density of states, spin-polarised): 9.2 to 12 min each on 16 vCPUs (AMD EPYC).", "Of these, the runs added for the analysis of the shells (methods run: r²SCAN+U) used 2.5 vCPU-hours.", "Of these, the runs added for the analysis of the band edges (methods run: r²SCAN+U) used 3.1 vCPU-hours.", "A calculation may also rest on runs that weren't added for it."]}}